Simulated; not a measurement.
{"formula": "ZrNbGa6", "space_group": "P4/mmm", "property": "electric field gradients and quadrupole couplings", "method": {"name": "r²SCAN", "program": "dft", "known_error": "In our tests on 74 crystals, 83 quadrupole couplings of various elements lay typically 10% from the measured ones, and within 25% four times in five, though small ones can be far off."}, "notes": ["The gradients are for atoms at rest. Vzz is the tensor's principal value of largest size. A coupling is the size of eQVzz/h, for the isotope's tabulated quadrupole moment Q (Stone, IAEA, INDC(NDS)-0833, 2021). A site's number counts its element's sites in the structure's order."], "caution": "Some of these results are doubtful; see the notes after them.", "values": {"sites": {"Zr": {"Vzz_1e21_V_per_m2": -0.46, "asymmetry": 0.0, "isotope": "91Zr", "quadrupole_coupling_size_MHz": 1.98, "highest_NQR_line_MHz": 0.593}, "Nb": {"Vzz_1e21_V_per_m2": -6.85, "asymmetry": 0.0, "isotope": "93Nb", "quadrupole_coupling_size_MHz": 53.0, "highest_NQR_line_MHz": 8.84}, "Ga1": {"Vzz_1e21_V_per_m2": 11.8, "asymmetry": 0.0, "Vzz_axis": "along c", "isotope": "69Ga", "quadrupole_coupling_size_MHz": 48.7, "highest_NQR_line_MHz": 24.3}, "Ga2": {"Vzz_1e21_V_per_m2": 12.7, "asymmetry": 0.0, "Vzz_axis": "along c", "isotope": "69Ga", "quadrupole_coupling_size_MHz": 52.7, "highest_NQR_line_MHz": 26.3}, "Ga3": {"Vzz_1e21_V_per_m2": -3.23, "asymmetry": 0.37, "Vzz_axis": "along c", "isotope": "69Ga", "quadrupole_coupling_size_MHz": 13.3, "highest_NQR_line_MHz": 6.82}}}, "structure": {"cell": {"a": 3.83, "c": 8.944}, "sites": [["Zr", "1a", 0, 0, 0], ["Nb", "1d", 0.5, 0.5, 0.5], ["Ga", "1b", 0, 0, 0.5], ["Ga", "1c", 0.5, 0.5, 0], ["Ga", "4i", 0, 0.5, 0.2556]], "relaxed_in": "r²SCAN", "starting_structure": "a calculated one, made by putting other elements into a structure from the Materials Project or the Crystallography Open Database and relaxing it with the learned potential PET-OMat"}, "ground_state": {"method": "r²SCAN", "program": "dft", "energy_above_hull_meV_per_atom": 4, "magnetic_order": "none"}, "notes_on_the_results": {"notes": ["By Löwdin's projections, Ga1's p orbital along the axis of Vzz holds 0.50 electrons, and the two across it 0.73 each on average; Ga2's p orbital along the axis of Vzz holds 0.50 electrons, and the two across it 0.74 each on average; Ga3's p orbital along the axis of Vzz holds 0.77 electrons, and the two across it 0.68 each on average. These counts move charge from anions to cations, so they compare only between sites with like neighbours, and to about 0.03 electron. In our tests such counts followed large changes of a gradient, but not always those of about 10%.", "At Zr and Nb, a coarser mesh of k-points may change the gradient by up to a quarter, or by 0.04 × 10²¹ V/m² where it is small."]}, "run_times": {"this_property": ["r²SCAN single point with electric field gradients (8 atoms, 2,904 k-points): 12 s on 16 vCPUs (AMD EPYC).", "r²SCAN single point with electric field gradients (8 atoms, 1,440 k-points): 22 s on 4 vCPUs (AMD EPYC).", "r²SCAN single point (8 atoms, 648 k-points): 18 s on 4 vCPUs (AMD EPYC).", "Together these used 5.9 vCPU-minutes."]}}